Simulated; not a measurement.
{"formula": "SbI3Br2Cl6", "space_group": "P-1", "property": "Mössbauer parameters", "of": {"nucleus": "121Sb"}, "method": {"name": "r²SCAN+rVV10", "program": "dft", "known_error": "In our tests its isomer shifts missed 16 measured ones by 0.5 mm/s on average, and its quadrupole couplings missed 83 measured ones of various elements, three of them Sb's, by 10% in the median."}, "notes": ["The parameters are for atoms at rest. Velocities are for the γ ray of 37.13 keV. The coupling is eQVzz, for the ground level's tabulated quadrupole moment Q of −543 mb (Stone, IAEA, INDC(NDS)-0833, 2021).", "The isomer shift is against InSb, from the density at the nucleus by a straight line that is fitted to the measured shifts of 16 sites. In our tests that line put InSb itself at +0.47 mm/s, and not at zero. How well it ranks similar crystals hasn't been tested.", "Spin–orbit coupling is left out, which can move the gradients at and beside Sb and I. In our tests it moved some heavy elements' by next to nothing, and Bi's in Bi₂Se₃ by over half.", "Where the asymmetry is near 1, the signs and Vzz's axis say little."], "caution": "The crystal's structure or ground state is in some doubt; see the notes after the results.", "structure": {"cell": {"a": 7.147, "b": 7.251, "c": 7.714, "alpha": 88.02, "beta": 83.32, "gamma": 81.6}, "sites": [["Sb", "1a", 0, 0, 0], ["I", "1g", 0, 0.5, 0.5], ["I", "2i", 0.3345, 0.2688, 0.3292], ["Br", "2i", 0.489, 0.7509, 0.4066], ["Cl", "2i", 0.098, 0.9765, 0.6982], ["Cl", "2i", 0.1539, 0.2788, 0.0061], ["Cl", "2i", 0.2881, 0.8055, 0.0568]], "relaxed_in": "r²SCAN+rVV10", "starting_structure": "a measured one from the Crystallography Open Database"}, "values": {"sites": {"Sb": {"isomer_shift_mm_per_s": 4.42, "quadrupole_coupling_mm_per_s": -3.34, "Vzz_1e21_V_per_m2": 7.62, "asymmetry": 0.85, "Vzz_axis": "towards a neighbouring Cl"}}}, "ground_state": {"method": "r²SCAN+rVV10", "program": "dft", "energy_above_hull_meV_per_atom": 0, "magnetic_order": "none"}, "notes_on_the_results": {"notes": ["By Löwdin's projections, Sb's valence shell holds 1.28 s and 2.16 p electrons, of which the p orbital along the axis of Vzz holds 0.72 electrons, and the two across it 0.72 each on average. These counts move charge from anions to cations, so they compare only between sites with like neighbours, and to about 0.03 electron. In our tests an imbalance of under 0.2 electron followed the gradient poorly. In a few test crystals an s electron was worth about −19 mm/s of shift, and a p electron +1.", "The remaining notes are on the crystal's structure and ground state.", "In our tests on crystals of molecules, so narrow a gap in r²SCAN+rVV10 was typically 25 to 40% narrower than HSE06's, which may itself be too narrow."]}, "run_times": {"this_property": ["r²SCAN+rVV10 single point with electric field gradients (12 atoms, 120 k-points): 13 s on 16 vCPUs (AMD EPYC).", "r²SCAN+rVV10 single point (12 atoms, 120 k-points): 22 s on 16 vCPUs (AMD EPYC).", "Together these used 9.3 vCPU-minutes."]}}